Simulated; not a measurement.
{"formula": "NaInBr3", "space_group": "R3", "property": "band gap", "method": {"name": "HSE06, without phonons or spin–orbit coupling, but for the values that name the coupling", "program": "dft", "known_error": "In our tests on 31 oxides and halides of Zn, Cd, Ga, In, Ge, Sn or Sb, HSE06's gap was nearly always narrower than the measured one, by 0.55 eV on average."}, "notes": ["HSE06's band edges were sought on its k-mesh, at points where the ground state's bands lie at or near their edges, and where its own levels pointed to a narrower gap. So a place that symmetry doesn't fix is usually taken from those bands, and is only rough.", "Coordinates of k are in the reciprocal axes of the conventional cell."], "values": {"band_gap_eV": 2.49, "gap_type": "indirect", "valence_top_at": "near k = (0.33, −0.3, 1.33)", "conduction_bottom_at": "zone-boundary point k = (0.5, 0, 0.5)", "least_direct_gap_eV": 2.7, "least_direct_gap_at": "zone-boundary point k = (0, 0, 1.5)", "band_gap_with_spin_orbit_eV": 2.48}, "structure": {"cell": {"a": 7.314, "c": 20.211}, "sites": [["Na", "3a", 0, 0, 0], ["Na", "3a", 0, 0, 0.4821], ["In", "3a", 0, 0, 0.1885], ["In", "3a", 0, 0, 0.6721], ["Br", "9b", 0.0032, 0.3086, 0.7447], ["Br", "9b", 0.035, 0.7271, 0.5887]], "relaxed_in": "r²SCAN+rVV10", "starting_structure": "a calculated one from the Alexandria database"}, "ground_state": {"method": "r²SCAN+rVV10", "program": "dft", "energy_above_hull_meV_per_atom": 40, "band_gap_eV": 1.99, "magnetic_order": "none"}, "notes_on_the_results": {"notes": ["The gap with spin–orbit coupling is HSE06's, less the 0.01 eV that the coupling takes from the gap in r²SCAN on this structure.", "The remaining notes are on the crystal's structure and ground state.", "Another structure of this formula, one built by analogy with a form of KInBr₃, in space group P-3, lies 18 meV per atom below the crystal."]}, "run_times": {"this_property": ["HSE06 single point with band energies (10 atoms, 50 k-points, bands at 3 k-points): 36 s on 16 vCPUs (Intel Xeon).", "r²SCAN single point, 2 runs (10 atoms): 14 s (50 k-points) and 26 s (5×5×5 k-mesh) on 4 vCPUs (Intel Xeon).", "r²SCAN single point with band energies, 2 runs (10 atoms, 50 k-points): 27 s (bands at 38 k-points) and 32 s (bands at 31 k-points) on 4 vCPUs (Intel Xeon).", "r²SCAN+SOC single point with band energies (10 atoms, 50 k-points, with a search for the band edges over many further k-points): 33 s on 16 vCPUs (Intel Xeon).", "Together these used 25 vCPU-minutes.", "Of these, the runs added for a study of the band edges with spin–orbit coupling (methods run: r²SCAN, r²SCAN+SOC) used 15 vCPU-minutes.", "A calculation may also rest on runs that weren't added for it."]}}